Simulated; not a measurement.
{"formula": "Zr3Rh2Cu", "space_group": "P4/mmm", "property": "Bader charges", "method": {"name": "r²SCAN, with Bader's analysis of the density", "program": "our DFT code", "known_error": "In our tests on over 100 crystals, our DFT code's and VASP's mean charges of an element differed by 0.01 e in the median, and by about 0.3 e at most, in perchlorates, where our DFT code's match a calculation with all the electrons."}, "notes": ["Sites are numbered by element in the order of the structure's list, and are given only where an element's atoms differ by 0.05 e or more.", "A Bader charge is not an oxidation state: in a salt it's usually smaller, and in an alloy it also counts how the atoms share the space.", "Our own script averages the atoms' charges, and gives any maximum of the density on a bond between two like atoms of a non-metal or metalloid to those atoms.", "Electrons between the atoms, as in an electride, count as an atom's unless the density has a maximum there."], "values": {"mean_charges_e": {"Zr": 1.49, "Rh": -1.62, "Cu": -1.22}, "charges_of_unlike_sites_e": {"Zr1": 1.57, "Zr2": 1.45}, "mean_basin_volumes_Å3": {"Zr": 14.2, "Rh": 22.0, "Cu": 18.6}}, "structure": {"cell": {"a": 3.304, "c": 9.629}, "sites": [["Zr", "1a", 0, 0, 0], ["Zr", "2g", 0, 0, 0.3339], ["Rh", "2h", 0.5, 0.5, 0.1663], ["Cu", "1d", 0.5, 0.5, 0.5]], "relaxed_in": "r²SCAN", "starting_structure": "a calculated one from the Alexandria database"}, "ground_state": {"method": "r²SCAN", "program": "our DFT code", "energy_above_hull_meV_per_atom": 63, "magnetic_order": "none"}, "run_times": {"this_property": ["Our DFT code, r²SCAN single point with Bader charges (6 atoms, 864 k-points): 18 s on 4 vCPUs (Intel Xeon)."]}}